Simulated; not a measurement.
{"formula": "PbAl12O19", "space_group": "P6_3/mmc", "property": "refractive index and optical absorption", "method": {"name": "r²SCAN with spin–orbit coupling, by independent particles, with the shift that would give HSE06's gap without the coupling, and without excitons, local fields or phonons", "program": "dft", "known_error": "In our tests it missed 15 measured gaps of compounds of Tl, Pb or Bi by 0.4 eV on average, mostly too low, and eight refractive indices were 4% too high."}, "notes": ["Each transition is smeared by 0.1 eV, which limits how well an onset is placed.", "The remaining notes are on the crystal's structure and ground state.", "The gap in r²SCAN is typically 20 to 30% too narrow, by our tests.", "With spin–orbit coupling a gap in r²SCAN is usually too narrow, so it needn't be nearer the real one than the gap without."], "caution": "The crystal's structure or ground state is in some doubt; see the notes after the results.", "values": {"refractive_index_at_long_wavelengths": 1.83, "electronic_permittivity": 3.33, "refractive_index_at_589_nm": 1.85, "refractive_index_at_589_nm_by_polarisation": {"across c": 1.86, "along c": 1.83}, "birefringence_at_long_wavelengths": 0.025, "birefringence_at_589_nm": 0.03, "abbe_number": 43, "onset_of_direct_absorption_at_1_per_μm_eV": 5.25, "onset_above_band_gap_eV": 0.11, "onset_of_direct_absorption_at_10_per_μm_eV": 5.25, "direct_absorption_at_589_nm_per_μm": 0, "efficiency_of_an_ideal_solar_cell_0.5_μm_thick_by_direct_absorption_percent": 0.0}, "structure": {"cell": {"a": 5.579, "c": 21.957}, "sites": [["Pb", "2c", "1/3", "2/3", 0.25], ["Al", "2a", 0, 0, 0], ["Al", "2b", 0, 0, 0.25], ["Al", "4f", "1/3", "2/3", 0.5285], ["Al", "4f", "1/3", "2/3", 0.6904], ["Al", "12k", 0.168, 0.336, 0.1085], ["O", "4e", 0, 0, 0.1494], ["O", "4f", "1/3", "2/3", 0.0541], ["O", "6h", 0.8179, 0.6358, 0.25], ["O", "12k", 0.1547, 0.3094, 0.5519], ["O", "12k", 0.4986, 0.9972, 0.1474]], "relaxed_in": "r²SCAN", "starting_structure": "a calculated one from the Materials Cloud three-dimensional crystals database, as copied in the data set Massive Atomic Diversity"}, "ground_state": {"method": "r²SCAN", "program": "dft", "energy_above_hull_meV_per_atom": 6, "magnetic_order": "none"}, "notes_on_the_results": {"notes": ["Every transition is moved up by 0.68 eV, which without the coupling would make the least direct gap 5.89 eV, as in HSE06. The coupling narrows r²SCAN's least direct gap by 0.64 eV, to 4.56 eV, which the shift makes 5.25 eV. It narrows r²SCAN's band gap by 0.64 eV, and the same change turns the 5.78 eV in HSE06 into 5.13 eV.", "All polarisations reach 1 per μm together, at 5.25 eV.", "Up to 12 eV, the mean ε₂, smoothed by 0.1 eV, has peaks of 2.3 at 5.4 eV, 1.8 at 6.4 eV, 1.7 at 7.3 eV and 2.1 at 7.9 eV.", "Without the coupling, by the same functional and shift, absorption would reach 1 per μm at 5.89 eV, which is 0.11 eV above its band gap of 5.78 eV; the spread between polarisations would be 0.53 eV; the index at 589 nm would be 1.84; the Abbe number would be 50.2; a film's efficiency would be 0.0%.", "The remaining notes are on the crystal's structure and ground state.", "The ground state's band edges weren't searched for again with spin–orbit coupling, so its gap with that may be too wide."]}, "run_times": {"this_property": ["r²SCAN single point (64 atoms, 32 k-points): 25 s on 4 vCPUs (AMD EPYC).", "r²SCAN single point (64 atoms, 98 k-points): 12 s on 16 vCPUs (AMD EPYC).", "HSE06 single point with band energies (64 atoms, 16 k-points, bands at 4 k-points): 52 s on 16 vCPUs (AMD EPYC).", "r²SCAN+SOC single point with band energies (64 atoms, 32 k-points, with a search for the band edges over many further k-points): 39 s on 16 vCPUs (AMD EPYC).", "r²SCAN+SOC single point with independent-particle optics (64 atoms, 50 k-points, 3,200-point k-mesh for the optics, 624 bands): 59 min on 16 vCPUs (AMD EPYC).", "r²SCAN single point with independent-particle optics, 2 runs (64 atoms, 50 k-points, 312 bands): 48 s (k·p interpolation between the k-points) and 3.9 min (3,200-point k-mesh for the optics) on 16 vCPUs (AMD EPYC).", "Together these used 17 vCPU-hours."]}}